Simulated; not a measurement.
{"step": "CH3O* → HCHO* + H*", "face": "TaSi₂(10-12)", "about": "Part of a network of reactions for the thermal atomic layer deposition of TaSi2 on itself. The slab was cut from the crystal at rev-vdW-DF2's lattice (a = 4.800, c = 6.586 Å), and is 7.6 Å thick, with its lowest 52% of atoms held and Si outermost. In rev-vdW-DF2 it had the lowest surface energy of 24 endings of 6 low-index faces that aren't polar, each in its smallest cell, at chemical potentials midway between those of the film's equilibria with its two neighbouring solids. In rev-vdW-DF2's tests of this slab with Cl, CO and an adatom, a finer k-mesh than the energies' moved an energy of adsorption by up to 0.009 eV (0.6%), a wider cell (where the site was the same) by 0.01 eV (0.7%), and more held layers by 0.06 eV (3.8%), where the percentages are of those energies' mean size.", "method": "Plane-wave PAW DFT in our DFT code. rev-vdW-DF2 made the structures and vibrations, from starts that learned potentials proposed, and r²SCAN+rVV10, optB88-vdW and RPBE are single points on those structures. optB88-vdW is close kin to rev-vdW-DF2, so their agreement shows little, and RPBE has no dispersion, so it binds large fragments too weakly. A star marks what is adsorbed. Each fragment is alone in its cell on a clean face, where a film that grows is crowded and rough. Energies are electronic, with no zero-point energy unless they say so. The slab is Ta27Si60, with its lowest 45 atoms held, in a cell of 1.53 nm² by 25 Å, with a dipole correction. Its k-mesh is 2×2 shifted for structures and 3×3 shifted for energies, which are extrapolated from a Gaussian smearing of 0.2 eV. Each energy had a search for lower electronic states. rev-vdW-DF2's also tested for a magnet, and the other methods have spin only where it found one. Wavenumbers are with the slab held still, so by the reduced mass the stretch of a bond to one of its atoms is too low, by up to about half where that atom is much the lighter. Reactants and products are each at their lowest found, and apart, from runs that aren't among those timed here. Atoms count as bonded within 1.22 times the sum of their covalent radii plus 0.1 Å, and hollows of different stacking aren't told apart.", "search": "The learned potential PET-MAD began 18 scans and 40 guesses with the bonds half made, and refined the lowest, which it also tried at 24 other places. Another learned potential climbed from 32 copies of the lowest tops. DFT tried 3 of the lowest paths, and a lower one may exist. Moves between sites and conformers are taken to be faster than the step. One calculator jumped between all these structures, which is the likely cause of any warning on its trajectory's energy.", "known_errors": ["Against 15 barriers of small molecules on Ru, Rh, Ir and NiAl, derived from measurements (three are those of functionals that match molecular beams, one of them RPBE), the mean absolute error was 0.41 eV (46% of the mean size) in rev-vdW-DF2, 0.50 (55%) in r²SCAN+rVV10, 0.35 (39%) in optB88-vdW and 0.16 (18%) in RPBE. On average rev-vdW-DF2 put the 7 from the gas 0.56 eV (77%) too low, the 5 splittings on the surface 0.29 eV (31%) too low and the 3 recombinations 0.28 eV (22%) too high. In rev-vdW-DF2, 29 differences between them of over 0.2 eV (0.87 on average) were 58% off, and 86% had the right sign. So rev-vdW-DF2 missed our pass mark (0.2 eV and 25%, with differences under 50% off and 85% right in sign). RPBE met it. Trends between faces are barely tested. No measured case had a halogen, a precursor or a large ligand, or was on Mo or a silicide.", "A random 162 steps were searched again on PET-MAD alone, about three times as hard and from another seed. In rev-vdW-DF2 its top was over 0.1 eV lower (about 14% of a typical barrier) in 24, and that much higher in 11. Only 10 of the lower ones were converged saddles that lead to the products, and those were at most 0.5 eV lower.", "As a test of the program alone, VASP made r²SCAN+rVV10 single points on the same structures for 1099 steps of smaller fragments without spin. Its barriers differed from our DFT code's by a mean 0.004 eV (0.6% of their mean size), and by at most 0.03."], "outcome": "The top is a saddle that was converged on DFT's forces, with a negative curvature along its mode. DFT relaxations from its two sides gave the structures before and after it. Those could stop at 0.05 eV/Å, so either may be a shelf and no true minimum.", "top_above_the_reactants_eV": {"rev-vdW-DF2": 1.55, "r²SCAN+rVV10": 1.64, "optB88-vdW": 1.61, "RPBE": 1.63, "range": "0.09 eV, 6% of their mean size (0.09 eV without RPBE)"}, "reaction_energy_eV": {"rev-vdW-DF2": 0.21, "r²SCAN+rVV10": 0.18, "optB88-vdW": 0.19, "RPBE": 0.46, "range": "0.28 eV, 108% of their mean size (0.03 eV without RPBE)", "signs": "agree"}, "rates": {"about": "By transition-state theory, at kT/h over the highest in free energy of the top and the two sides, with no tunnelling, diffusion or count of equivalent paths. Where two fragments meet, a constant is per site, and is to be multiplied by both coverages. The adsorbate's atoms vibrate harmonically on a rigid slab, with imaginary modes and those under 50 cm⁻¹ raised to that, which understates the entropy of what is loosely bound.", "°C": [200, 300, 400], "forward": {"rev-vdW-DF2_zero_point_change_to_the_top_eV": -0.17, "rev-vdW-DF2_prefactor_over_the_top_at_300_°C_per_s": "2.3e+12", "log10_rate_constant_per_s": {"rev-vdW-DF2": [-2.4, 0.2, 2.1], "r²SCAN+rVV10": [-3.4, -0.6, 1.4], "optB88-vdW": [-3.0, -0.3, 1.6], "RPBE": [-3.2, -0.5, 1.5], "range": [1.0, 0.8, 0.7], "range_without_RPBE": [1.0, 0.8, 0.7]}}, "backward": {"rev-vdW-DF2_zero_point_change_to_the_top_eV": -0.04, "rev-vdW-DF2_prefactor_over_the_top_at_300_°C_per_s": "3.1e+13", "log10_rate_constant_per_s": {"rev-vdW-DF2": [-0.4, 2.1, 3.8], "r²SCAN+rVV10": [-1.7, 1.0, 2.9], "optB88-vdW": [-1.3, 1.4, 3.2], "RPBE": [1.5, 3.6, 5.2], "range": [3.2, 2.6, 2.3], "range_without_RPBE": [1.3, 1.1, 0.9]}}}, "in_rev-vdW-DF2": {"apart": {"CH3O*": "O to 1 Si and 1 Ta", "HCHO*": "C to 1 Si; O to 2 Ta", "H*": "H to 1 Si and 1 Ta"}, "along_the_path": {"before": {"eV_against_the_top_on_the_structures_mesh": -1.12, "parting_C1–H4_Å": 1.1, "bonded": "O to 1 Si"}, "top": {"eV_against_the_top_on_the_structures_mesh": 0.0, "parting_C1–H4_Å": 1.54, "bonded": "C to 1 Ta; H to 1 Ta; O to 1 Si"}, "after": {"eV_against_the_top_on_the_structures_mesh": -0.47, "parting_C1–H4_Å": 2.34, "bonded": "C to 1 Ta; H to 1 Si and 1 Ta; O to 1 Si"}}, "at_the_top": {"bonds_to_the_slab_Å": {"C1–Ta(s)": [2.54], "H4–Ta(s)": [1.85], "O5–Si(s)": [1.67]}, "own_bonds_Å": {"C1–H2": 1.1, "C1–H3": 1.1, "C1–O5": 1.45}, "bader_charge_e": -1.21, "bader_charges_e": {"C1": 0.21, "H2": 0.03, "H3": 0.04, "H4": -0.19, "O5": -1.3}, "work_function_eV": {"clean": 4.94, "with_it": 4.91}, "d_band_centre_of_the_bonded_atoms_when_clean_eV": 0.61, "largest_move_of_a_slab_atom_Å": 0.15, "wavenumbers_cm-1": "916i 128 135 203 370 469 620 814 870 1215 1255 1397 1726 2913 2992", "structure_Å": "C1 0.00 0.00 1.21; H2 -1.04 0.25 1.48; H3 0.45 -0.62 2.00; H4 -0.57 -1.24 0.49; O5 0.74 1.24 1.16; Ta(s) 0.19 -0.90 -1.16; Si(s) 1.10 1.73 -0.39"}}, "notes_on_the_results": {"doubts": ["HCHO* moves an atom of the slab by 1.34 Å, so it doesn't simply lie on the face as that was cut."]}, "run_times": ["a search for a fragment's poses with the learned potential PET-MAD (92 atoms): 317 s on 16 vCPUs (Intel Xeon).", "a search for a step's saddles with the learned potential PET-MAD (92 atoms): 967 s on 16 vCPUs (AMD EPYC).", "rev-vdW-DF2 search for a saddle and its ends in our DFT code, with the learned potential PET-MAD choosing the steps (92 atoms): 2,234 s on 16 vCPUs (Intel Xeon).", "rev-vdW-DF2 relaxation of a slab in our DFT code (87 atoms): 36 s on 16 vCPUs (AMD EPYC).", "rev-vdW-DF2 single point on a slab in our DFT code, with a search for lower electronic states, 3 runs (87 to 92 atoms): 24 to 328 s each on 16 vCPUs (AMD EPYC).", "r²SCAN+rVV10 single point on a slab in our DFT code, with a search for lower electronic states, 2 runs (87 to 92 atoms): 135 to 239 s each on 16 vCPUs (AMD EPYC).", "optB88-vdW single point on a slab in our DFT code, with a search for lower electronic states, 2 runs (87 to 92 atoms): 43 to 64 s each on 16 vCPUs (AMD EPYC).", "RPBE single point on a slab in our DFT code, with a search for lower electronic states, 2 runs (87 to 92 atoms): 48 to 68 s each on 16 vCPUs (AMD EPYC).", "searches for saddles and their ends with a learned potential, and not DFT (92 atoms): 8 s on one shared H100.", "rev-vdW-DF2 force constants of an adsorbate by finite differences in our DFT code (92 atoms): 1,609 s on 16 vCPUs (Intel Xeon)."]}